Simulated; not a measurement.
{"film": "amorphous InGaZnO₄ of low density (4.75 g/cm³)", "defect": "an oxygen vacancy", "method": "Plane-wave PAW DFT in VASP 6.6.1, with the potentials In_d, Ga_d_GW, Zn, O and H, at 450 eV, in a periodic amorphous cell of about 72 metal atoms, made self-consistent at the one k-point (¼, ¼, ¼). Each run begins with a rough one in PBEsol, which in a charged cell gives a BRMIX warning, as it starts from neutral atoms. Every run is a single point at a structure that r²SCAN relaxed in our DFT code, in a cell that a learned potential had quenched. A defect's structure is a minimum from a search about one site. It needn't be the lowest there, nor its charge the stable one. The cell has one defect for about 100 O, and a uniform background cancels any charge. Its O are matched to the perfect film's by the least movement, which also names any vacant site, and a distance from the defect is from the nearest of that site and its H. r²SCAN and LAK are meta-GGAs, and HSE06 is a screened hybrid. A shift is a core electron's binding energy, as XPS sees it, less its element's mean in the perfect cell. An initial-state shift has no hole, and is that of the depth of r²SCAN's 1s level, for the metals too. A shift with the hole comes from the cost in total energy of taking an electron from one atom's O 1s, In 3d, Ga 2p or Zn 2p shell and out of the cell, while the valence electrons relax, without spin, and the atoms and the other core electrons are held. That cost less the 1s level's depth is set against its mean over eight O, or two atoms of that metal, drawn at random from the perfect cell, and the difference is added to the initial-state shift. A defect's cell is aligned with the perfect one on the levels of the half of the atoms that lie furthest from the defect. The atoms described are any hydroxyl's O, the nearest metal to any H on metal and, where electrons are trapped, the nearby metal or pair of metals whose spheres gain most s electrons in r²SCAN. Beside an H, those must also match the metals that hold the electrons in our DFT code. If that leaves no O or no metal, the most changed one is added, which is that within 4 Å whose 1s level the defect moves most, up or down. In, Ga and Zn count as bonded to O within 2.65, 2.35 and 2.5 Å, and to H within 2.45, 2.2 and 2.25, and H to O within 1.3.", "film's_making": "The film is modelled by 8 cubic, periodic and stoichiometric cells of 168 atoms, with no surface and no hydrogen of their own. A learned potential cooled each from a melt, at 10 K/ps from 1,900 to 700 K, in a swollen box that it then released, which left it less dense, with wider voids. r²SCAN relaxed the cells to zero pressure, though a cube keeps a shear stress of about 1 GPa, and aged them: it put a vacancy (neutral, and +2) or a proton at each O, or a hydride beside each metal atom, relaxed, undid that and relaxed again, and kept any form that was over 0.04 eV lower with no O–O or metal–metal bond. A wider search can still find lower ones. A sputtered or ALD film isn't made so, and its structure may differ.", "known_errors": "An initial-state shift can have the wrong sign beside a defect: in our first 450 or so defects, r²SCAN's hole added 0.4 to 1.0 eV at a hydroxyl, and took 0.3 to 1.0 eV from a metal with trapped electrons, 0.2 ± 0.1 from a hydride's metal and 0.1 ± 0.2 from an O beside a vacancy. Beside a charged defect that was alone, with no free carriers, the shifts would be roughly 0.2 eV higher for each positive charge and lower for each negative one, which can be 100% of them, and that isn't added. The few drawn atoms leave the zero of the shifts with a hole unsure by about 0.04 eV, or 8% of a shift of 0.5 eV. In five defects' cells, a cutoff of 600 eV or four k-points moved r²SCAN's shifts by at most 0.01 eV, or 2% of their mean size. Between gases, such shifts were within about 5% of those of PySCF with all electrons, though each metal had only two or three gases. No larger cell was tried, and no second code has repeated a film.", "lab_check": "Against hydroxyls' measured O 1s shifts in eight crystalline hydroxides and oxyhydroxides, r²SCAN's were 14% (0.16 eV) off on average, mostly too small, which passes our bar of 25%. LAK's and HSE06's were 12% off. In amorphous InGaZnO₄, ZnGa₂O₄ and ZnAl₂O₄, seven separations of O 1s from a metal's line, less the same in that metal's own oxide, were 92% (0.23 eV) off in r²SCAN, which misses that bar, though the sources themselves scatter by 0.1 to 0.3 eV. The shifts of metal–metal bonds in GaSe and InSe had the right sign and were 33% too small, but are too few for a test. No shift at a vacancy or a hydride was checked.", "series": "XPS shifts: oxygen vacancies in amorphous InGaZnO₄ of low density (4.75 g/cm³)", "cell": {"name": "cell 7, site 148", "atoms_with_no_defect": "In24 Ga24 Zn24 O96", "side_Å": 13.74, "film's_density_g/cm³": 4.75}, "charge": "+2", "metals_about_the_vacant_site_in_the_perfect_film": "InGaZn", "atoms_within_4_Å_of_the_defect_or_described_below,_by_their_numbers_in_this_cell,_xyz_in_Å": "the vacant site: 0.00 0.00 0.00; O 78: 0.06 -1.63 1.73; In 17: 1.62 0.72 -1.64; Zn 52: 1.63 -0.58 1.74; O 136: 0.19 -0.31 -2.78; O 91: 1.03 -2.66 -0.88; Ga 24: -0.12 -2.96 0.49; O 164: 2.47 1.84 -0.16; O 102: 1.49 1.09 2.66; O 123: -3.28 -0.33 0.47; Ga 44: -2.87 -1.66 -0.81; O 125: -2.72 -0.27 -2.09; O 151: 3.18 -1.19 0.95; O 162: -1.94 -2.94 0.11; O 117: 2.90 -0.82 -2.10; Zn 48: -1.28 -1.66 3.11; In 23: 1.27 -2.10 -2.87; O 153: 1.31 1.96 -3.21", "about_this_form": ["A wider search in r²SCAN has since found a lower form at this site and charge.", "The film doesn't go back once this defect is undone, so its changes include a lasting rearrangement."], "atoms": [{"line": "O 1s of atom 164", "is": "the most changed O within 4 Å", "neighbours_(and_how_many_O_each_metal_has)": "Ga at 1.88 Å (4 O), In at 2.04 Å (4 O), In at 2.19 Å (4 O)", "from_the_defect_Å": 3.09, "in_the_perfect_film": "Ga at 1.86 Å (4 O), In at 2.11 Å (5 O), In at 2.14 Å (4 O)", "moved_from_there_Å": 0.22, "initial-state_shift_in_r²SCAN_eV": 0.64, "of_which_the_change_from_the_perfect_film_eV": 0.55, "shift_with_the_hole_eV": {"r²SCAN": 0.51, "LAK": 0.52, "HSE06": 0.57}}, {"line": "Zn 2p of atom 52", "is": "the most changed metal within 4 Å", "neighbours": "O at 1.85, 1.89 and 1.90 Å; nearest metal Ga at 2.88 Å", "from_the_defect_Å": 2.46, "in_the_perfect_film": "O at 1.91, 1.92, 2.00 and 2.01 Å; nearest metal Ga at 2.98 Å", "moved_from_there_Å": 0.5, "initial-state_shift_in_r²SCAN_eV": 0.1, "of_which_the_change_from_the_perfect_film_eV": 0.62, "shift_with_the_hole_eV": {"r²SCAN": -0.05, "LAK": -0.04, "HSE06": -0.04}}], "other_atoms_within_4_Å": {"columns": "the atom (and its neighbours), its distance from the defect in Å, its initial-state shift in r²SCAN, and the change in that from the perfect film, in eV", "rows": ["O 78 (GaZn2, was Ga2Zn2) 2.38 -0.19 -0.26", "In 17 (4 O, was 5 O) 2.42 0.39 0.29", "O 136 (In2Ga, was In2Ga2) 2.81 -0.07 -0.42", "O 91 (In2Ga) 2.99 -0.17 -0.05", "Ga 24 (4 O) 3.00 -0.18 -0.34", "O 102 (GaZn2) 3.24 -0.04 0.13", "O 123 (In2Ga) 3.33 0.26 0.42", "Ga 44 (4 O) 3.41 0.42 0.32", "O 125 (InGa2) 3.45 0.57 0.47", "O 151 (InZn2) 3.52 -0.44 0.19", "O 162 (Ga2Zn) 3.52 0.52 0.05", "O 117 (In3Zn) 3.67 -0.12 -0.12", "Zn 48 (4 O) 3.75 -0.28 -0.34", "In 23 (5 O) 3.77 0.11 -0.09", "O 153 (In2Ga) 3.98 -0.21 -0.42"]}, "initial-state_shifts_in_r²SCAN_of_the_cell's_95_O": {"mean_change_from_the_perfect_film_of_the_11_within_4_Å_eV": 0.05, "greatest_eV": {"here": 0.71, "at_the_same_sites_in_the_perfect_film": 0.76}, "number_over_+0.8_eV": {"here": 0, "at_the_same_sites_in_the_perfect_film": 0}}, "rough_addition_to_the_shifts_beside_the_defect_if_it_were_alone,_with_no_background_or_free_carriers,_as_a_point_charge_in_the_film's_calculated_static_permittivity_eV": 0.61, "mean_seconds_for_one_hole_on_16_vCPUs,_with_the_last_two_starting_from_r²SCAN's_orbitals": {"the start in PBEsol": 266, "r²SCAN": 536, "LAK": 530, "HSE06": 3050}, "run_times": ["r²SCAN ground state, with core levels and field gradients, in VASP, 2 runs (167 to 168 atoms): 860 to 931 s each on 16 vCPUs (AMD EPYC).", "single points with a core hole in r²SCAN, then LAK, then HSE06, in VASP, 2 runs (167 atoms): 4,002 to 4,763 s each on 16 vCPUs (AMD EPYC).", "LAK ground state, with core levels and field gradients, in VASP (167 atoms): 1,166 s on 16 vCPUs (Intel Xeon).", "HSE06 ground state, with core levels and field gradients, in VASP (167 atoms): 3,975 s on 16 vCPUs (AMD EPYC)."]}